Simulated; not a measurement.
{"formula": "La2Pd12Si7", "space_group": "P-3", "property": "Bader charges", "method": {"name": "r²SCAN, with Bader's analysis of the density", "program": "our DFT code", "known_error": "In our tests on over 100 crystals, our DFT code's and VASP's mean charges of an element differed by 0.01 e in the median, and by about 0.3 e at most, in perchlorates, where our DFT code's match a calculation with all the electrons."}, "notes": ["Sites are numbered by element in the order of the structure's list, and are given only where an element's atoms differ by 0.05 e or more.", "A Bader charge is not an oxidation state: in a salt it's usually smaller, and in an alloy it also counts how the atoms share the space.", "Our own script averages the atoms' charges, and gives any maximum of the density on a bond between two like atoms of a non-metal or metalloid to those atoms.", "Electrons between the atoms, as in an electride, count as an atom's unless the density has a maximum there."], "values": {"mean_charges_e": {"La": 1.58, "Pd": -0.54, "Si": 0.48}, "charges_of_unlike_sites_e": {"Pd1": -0.61, "Pd2": -0.47, "Si1": 0.89, "Si2": 0.41}, "mean_basin_volumes_Å3": {"La": 20.0, "Pd": 17.5, "Si": 12.8}}, "structure": {"cell": {"a": 9.992, "c": 3.924}, "sites": [["La", "2d", "1/3", "2/3", 0.2516], ["Pd", "6g", 0.059, 0.4384, 0.7484], ["Pd", "6g", 0.1119, 0.255, 0.2493], ["Si", "1a", 0, 0, 0], ["Si", "6g", 0.1107, 0.71, 0.7496]], "relaxed_in": "r²SCAN", "starting_structure": "a calculated one from the Alexandria database"}, "ground_state": {"method": "r²SCAN", "program": "our DFT code", "energy_above_hull_meV_per_atom": 0, "magnetic_order": "none"}, "run_times": {"this_property": ["Our DFT code, r²SCAN single point with Bader charges (21 atoms, 325 k-points): 29 s on 16 vCPUs (AMD EPYC)."]}}